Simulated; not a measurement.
{"formula": "Mg5AgIn4", "space_group": "P4/mmm", "property": "optical response and colour of a metal", "method": {"name": "r²SCAN", "program": "dft", "known_error": "In our tests on 21 metals, its reflectance near 633 nm missed the measured one by 4 percentage points in the median, but by 19 to 28 in copper, TiN and AuAl₂, and in an earlier test by 38 in VN."}, "notes": ["The spectrum is that of independent particles, without local fields or spin–orbit coupling. The free electrons' damping isn't calculated, but taken as 0.1 eV. The transitions between bands are smeared by 0.1 eV, and their lifetimes, which would smooth peaks and dips, are left out.", "A reflectance is a flat surface's at normal incidence, and the colour is that of its mirror reflection in daylight. They and ε are means over polarisations. The film is free-standing and has that mean ε, and the sunlight is AM1.5G. The sphere is far smaller than the wavelength, and a value for a range is a mean over photon energy. The dip is the lowest clear local minimum from 390 to 750 nm, and its place is only rough.", "The lowest plasmon is taken as the first energy at which ε₁ rises through zero with an ε₂ under 2, or under 5 if that zero is sharp. The strongest peak of energy loss can lie far higher. Over 8 eV ε₁ often grazes zero, so the plasmon can be many eV wide, and another zero could have counted. Its energy hasn't been tested against measurement."], "caution": "The crystal's structure or ground state is in some doubt; see the notes after the results.", "structure": {"cell": {"a": 3.231, "c": 20.891}, "sites": [["Mg", "1a", 0, 0, 0], ["Mg", "2g", 0, 0, 0.2094], ["Mg", "2g", 0, 0, 0.4173], ["Ag", "1d", 0.5, 0.5, 0.5], ["In", "2h", 0.5, 0.5, 0.1046], ["In", "2h", 0.5, 0.5, 0.313]], "relaxed_in": "r²SCAN", "starting_structure": "a guess, made by putting other elements into another crystal's structure, and relaxing or resizing it with learned potentials"}, "values": {"unscreened_plasma_energy_of_free_electrons_eV": 8.26, "least_unscreened_plasma_energy_over_polarisations_eV": 7.16, "polarisation_of_plasmon_and_onset": "across c", "lowest_plasmon_eV": 11.16, "interband_onset_eV": null, "reflectance_percent": {"450 nm": 79, "550 nm": 84, "633 nm": 85, "650 nm": 85}, "permittivity_at_633_nm": {"ε1": -31, "ε2": 16}, "dip_in_reflectance": {"wavelength_nm": 470, "reflectance_percent": 78}, "interband_ε2": {"0.5 eV": 90, "0.75 eV": 42, "1 eV": 42, "1.25 eV": 45, "1.5 eV": 26, "2 eV": 14, "3 eV": 6.0, "5 eV": 1.2}, "plasmonic_quality_−ε1/ε2_at_633_nm": 1.9, "colour_CIELAB": {"L*": 93, "a*": 2, "b*": 3, "C*": 3}, "sunlight_absorbed_by_an_opaque_piece_percent": 15, "daylight_through_a_10_nm_film_percent": 20, "width_of_hyperbolic_range_eV": 0.0, "absorption_of_a_small_sphere_in_water_um2_per_um3": {"400 to 700 nm": 6.9, "700 to 1350 nm": 1.5}, "mean_interband_ε2_from_800_to_2500_nm": 45}, "ground_state": {"method": "r²SCAN", "program": "dft", "energy_above_hull_meV_per_atom": 10, "magnetic_order": "none"}, "notes_on_the_results": {"notes": ["The free electrons' plasma energy is 8.26 eV (8.8 across c and 7.2 along c). The plasmon is given for light polarised across c, where the crystal conducts best. With the transitions between bands, the lowest plasmon lies at 11.16 eV, where that polarisation's ε₁ rises through zero and ε₂, with the free electrons' part, is 0.25.", "Up to 8 eV, the mean ε₂ of the transitions between bands has a local peak of 4.3 at 4.0 eV. For light polarised across c, the ε₂ of the transitions between bands is already over 1 at 0.3 eV, the lowest energy that is looked at, so no onset is given. A clear window, in which it stays under 1 just above the plasmon, is looked for only where the plasmon lies under 5 eV.", "At 633 nm, depending on the polarisation, it reflects 86% across c and 84% along c, a contrast of 2 points.", "Between 0.5 and 5 eV, a small sphere of it in water absorbs with its most prominent peak at 3.84 eV, where its cross-section for each volume is 46 μm² per μm³ and ε is −5.4 + 4.1i for the polarisation that absorbs most. By 5 eV that cross-section has risen further, to 161. The sphere's plasmon needs ε₁ near −3.5 and a small ε₂.", "The remaining notes are on the crystal's structure and ground state.", "Learned potentials relaxed some other structures of this formula and put them higher, and DFT didn't calculate them, so one may still be lower."]}, "run_times": {"this_property": ["r²SCAN single point with independent-particle optics (10 atoms, 507 k-points, 125 bands, k·p interpolation between the k-points): 2.5 min on 4 vCPUs (AMD EPYC)."]}}